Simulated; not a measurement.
{"formula": "SrTeO3", "space_group": "P2_1/c", "property": "electric field gradients and quadrupole couplings", "method": {"name": "r²SCAN", "program": "dft", "known_error": "In our tests on 74 crystals, 83 quadrupole couplings of various elements lay typically 10% from the measured ones, and within 25% four times in five, though small ones can be far off."}, "notes": ["The gradients are for atoms at rest. Vzz is the tensor's principal value of largest size. A coupling is the size of eQVzz/h, for the isotope's tabulated quadrupole moment Q (Stone, IAEA, INDC(NDS)-0833, 2021). A site's number counts its element's sites in the structure's order.", "Spin–orbit coupling is left out, which can move the gradients at and beside Te. In our tests it moved some heavy elements' by next to nothing, and Bi's in Bi₂Se₃ by over half.", "The remaining notes are on the crystal's structure and ground state.", "The gap in r²SCAN is typically 20 to 30% too narrow, by our tests."], "values": {"sites": {"Sr": {"Vzz_1e21_V_per_m2": -5.28, "asymmetry": 0.22, "isotope": "87Sr", "quadrupole_coupling_size_MHz": 38.9, "highest_NQR_line_MHz": 6.46}, "Te": {"Vzz_1e21_V_per_m2": -44.3, "asymmetry": 0.1}, "O1": {"Vzz_1e21_V_per_m2": 10.4, "asymmetry": 0.19, "Vzz_axis": "towards a neighbouring Te", "isotope": "17O", "quadrupole_coupling_size_MHz": 6.43, "highest_NQR_line_MHz": 1.91}, "O2": {"Vzz_1e21_V_per_m2": 10.6, "asymmetry": 0.24, "Vzz_axis": "towards a neighbouring Te", "isotope": "17O", "quadrupole_coupling_size_MHz": 6.53, "highest_NQR_line_MHz": 1.94}, "O3": {"Vzz_1e21_V_per_m2": 9.43, "asymmetry": 0.24, "Vzz_axis": "towards a neighbouring Te", "isotope": "17O", "quadrupole_coupling_size_MHz": 5.84, "highest_NQR_line_MHz": 1.73}}}, "structure": {"cell": {"a": 6.796, "b": 7.237, "c": 8.719, "beta": 126.77}, "sites": [["Sr", "4e", 0.1389, 0.1286, 0.3694], ["Te", "4e", 0.3723, 0.669, 0.6052], ["O", "4e", 0.0884, 0.6836, 0.9801], ["O", "4e", 0.2222, 0.0296, 0.9371], ["O", "4e", 0.3937, 0.5901, 0.819]], "relaxed_in": "r²SCAN", "starting_structure": "a calculated one from the Materials Project"}, "ground_state": {"method": "r²SCAN", "program": "dft", "energy_above_hull_meV_per_atom": 0, "magnetic_order": "none"}, "notes_on_the_results": {"notes": ["By Löwdin's projections, O1's p orbital along the axis of Vzz holds 1.47 electrons, and the two across it 1.77 each on average; O2's p orbital along the axis of Vzz holds 1.47 electrons, and the two across it 1.78 each on average; O3's p orbital along the axis of Vzz holds 1.48 electrons, and the two across it 1.77 each on average. These counts move charge from anions to cations, so they compare only between sites with like neighbours, and to about 0.03 electron. They can explain a change of tens of percent in a gradient, but no smaller one."]}, "run_times": {"this_property": ["r²SCAN single point with electric field gradients (20 atoms, 120 k-points): 15 s on 16 vCPUs (Intel Xeon).", "r²SCAN single point (20 atoms, 120 k-points): 14 s on 16 vCPUs (AMD EPYC).", "Together these used 7.7 vCPU-minutes."]}}